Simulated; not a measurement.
{"formula": "LiAgSn2Br6", "space_group": "R3", "property": "refractive index and optical absorption", "method": {"name": "r²SCAN+rVV10 by independent particles, moved to HSE06's gap, without excitons, local fields, phonons or spin–orbit coupling", "program": "dft", "known_error": "In our tests on 54 crystals with direct gaps over 1.2 eV, it missed the refractive index measured below the gap by 3% on average, while Abbe numbers were about a quarter too high, and absorption near the edge was often only half the measured."}, "notes": ["The onsets share the error of HSE06's gap. In our tests on 80 compounds of Cu or Ag, HSE06 missed the measured gap by 0.35 eV on average, and was usually too narrow.", "If this is a halide perovskite, its gap with the coupling is far too narrow: in our tests by 0.5 eV with germanium, and in static cubic cells by 1.1 to 2.1 with tin and 1.5 with lead.", "Coordinates of k are in the reciprocal axes of the conventional cell.", "The remaining notes are on the crystal's structure and ground state.", "r²SCAN+rVV10 puts Cu's and Ag's filled d levels too high, so such a compound's gap is typically 1 to 2 eV too narrow, and can close.", "With spin–orbit coupling a gap in r²SCAN+rVV10 is usually too narrow, so it needn't be nearer the real one than the gap without."], "caution": "Some of these results are doubtful; see the notes after them.", "values": {"refractive_index_at_long_wavelengths": 2.19, "electronic_permittivity": 4.78, "refractive_index_at_589_nm": 2.31, "refractive_index_at_589_nm_by_polarisation": {"across c": 2.33, "along c": 2.28}, "birefringence_at_long_wavelengths": 0.036, "birefringence_at_589_nm": 0.049, "abbe_number": 12, "onset_of_direct_absorption_at_1_per_μm_eV": 3.53, "onset_above_band_gap_eV": 0.15, "onset_of_direct_absorption_at_10_per_μm_eV": 3.6, "direct_absorption_at_589_nm_per_μm": 0, "efficiency_of_an_ideal_solar_cell_0.5_μm_thick_by_direct_absorption_percent": 1.1}, "structure": {"cell": {"a": 7.365, "c": 19.167}, "sites": [["Li", "3a", 0, 0, 0], ["Ag", "3a", 0, 0, 0.4961], ["Sn", "3a", 0, 0, 0.1916], ["Sn", "3a", 0, 0, 0.6875], ["Br", "9b", 0.0049, 0.3931, 0.2634], ["Br", "9b", 0.0252, 0.6295, 0.7619]], "relaxed_in": "r²SCAN+rVV10", "starting_structure": "a calculated one from the Alexandria database"}, "ground_state": {"method": "r²SCAN+rVV10", "program": "dft", "energy_above_hull_meV_per_atom": 36, "magnetic_order": "none"}, "notes_on_the_results": {"notes": ["Every transition is moved up by 0.48 eV, which makes the least direct gap 3.53 eV, as in HSE06. The band gap in HSE06 is 3.39 eV, and without phonons nothing is absorbed between the two.", "The transition across r²SCAN+rVV10's least direct gap, at a point near k = (0, 0.17, 0.17), is weak: its Kane energy 2|p|²/m is 0.96 eV, as a mean over polarisations (1.4 across c and 0.03 along c). The first transition at that point whose mean Kane energy is 1 eV or more lies 0.15 eV higher. But absorption is strong just above that gap, so the transition across the least direct gap doesn't describe the edge.", "The polarisations' onsets lie close together: their spread, from where one reaches 1 per μm to where all do, is 0.02 eV.", "Up to 11 eV, the mean ε₂, smoothed by 0.1 eV, has peaks of 5.7 at 4.3 eV, 7.6 at 5.5 eV and 4.7 at 7.7 eV.", "Spin–orbit coupling, which is left out, narrows the least direct gap by 0.29 eV, and may move the onsets by as much."]}, "run_times": {"this_property": ["HSE06 single point with band energies (10 atoms, 3×3×3 k-mesh, bands at 6 k-points): 25 s on 16 vCPUs (Intel Xeon).", "r²SCAN+rVV10 single point with independent-particle optics (10 atoms, 4×4×4 k-mesh, 99 bands, k·p interpolation between the k-points): 70 s on 4 vCPUs (Intel Xeon).", "r²SCAN+rVV10 single point with independent-particle optics (10 atoms, 4×4×4 k-mesh, 1 k-point for the optics, 23 empty bands): 51 s on 4 vCPUs (Intel Xeon).", "Together these used 15 vCPU-minutes."]}}